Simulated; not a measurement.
{"formula": "CsNpPuO6", "space_group": "C2/m", "property": "refractive index and optical absorption", "method": {"name": "r²SCAN by independent particles, moved to HSE06's gap, without excitons, local fields, phonons or spin–orbit coupling", "program": "dft", "known_error": "We have no test on magnets, and in our tests on 54 other crystals with direct gaps over 1.2 eV, it missed the refractive index measured below the gap by 3% on average."}, "notes": ["Spin–orbit coupling, which is left out, splits a partly filled f shell, and may change the gap and this spectrum markedly.", "The onsets share the error of HSE06's gap. We have no test on such magnets, and in our tests on four magnetic dioxides of actinides HSE06 missed the measured gap by 0.3 eV on average.", "The remaining notes are on the crystal's structure and ground state.", "A partly filled 5f shell has several states in r²SCAN, and a calculation can end in one that is up to 0.1 eV per atom above the lowest, with another gap and another ranking of the magnetic orders. An order of the 5f electrons can distort a crystal far more here than it really does: in our tests it strained a cubic one by 3.5%.", "The ground state's moments on neptunium and plutonium are the spins alone, without the orbital moments that spin–orbit coupling brings. The real moments on neptunium and plutonium, and their order, may be quite different, or they may vanish.", "r²SCAN puts the filled 5f levels of neptunium and plutonium too high and the empty ones too low, so the real gap may be much wider than r²SCAN's, as it was by 1.5 to 2 eV in our tests of three dioxides.", "r²SCAN can choose the wrong magnetic order, or give one to a crystal that really has none."], "caution": "Some of these results are doubtful; see the notes after them.", "values": {"refractive_index_at_long_wavelengths": 2.12, "electronic_permittivity": 4.5, "refractive_index_at_589_nm": 2.25, "refractive_index_at_589_nm_by_polarisation": {"at 25° from c": 2.12, "at 10° from a": 2.24, "along b": 2.39}, "birefringence_at_long_wavelengths": 0.174, "birefringence_at_589_nm": 0.27, "abbe_number": null, "onset_of_direct_absorption_at_1_per_μm_eV": 2.62, "onset_above_band_gap_eV": 0.27, "onset_of_direct_absorption_at_10_per_μm_eV": 3.28, "direct_absorption_at_589_nm_per_μm": 0, "efficiency_of_an_ideal_solar_cell_0.5_μm_thick_by_direct_absorption_percent": 9.5}, "structure": {"cell": {"a": 13.61, "b": 7.783, "c": 7.929, "beta": 125.38}, "sites": [["Cs", "4i", 0.3775, 0, 0.6382], ["Np", "2a", 0, 0, 0], ["Np", "2c", 0, 0, 0.5], ["Pu", "4e", 0.25, 0.25, 0], ["O", "4i", 0.0631, 0, 0.2941], ["O", "4i", 0.3188, 0, 0.0687], ["O", "8j", 0.1201, 0.1812, 0.6692], ["O", "8j", 0.1255, 0.1934, 0.0638]], "relaxed_in": "r²SCAN", "starting_structure": "a calculated one from the Alexandria database"}, "ground_state": {"method": "r²SCAN", "program": "dft", "energy_above_hull_meV_per_atom": 39, "magnetic_order": "ferrimagnetic", "kind_of_order_is_decided_in_this_method": false}, "notes_on_the_results": {"notes": ["Every transition is moved up by 1.38 eV, which makes the least direct gap 2.44 eV, as in HSE06. The band gap in HSE06 is 2.35 eV, and without phonons nothing is absorbed between the two.", "The transition across r²SCAN's least direct gap, at Γ, is forbidden or nearly so: its Kane energy 2|p|²/m is under 0.01 eV. No transition at that point up to 3.0 eV higher has a mean Kane energy of 1 eV.", "Some polarisation reaches 1 per μm at 2.58 eV, and at 2.97 eV all of them do, a spread of 0.38 eV. The first polarisation lies along b and the last nearly perpendicular to the ab plane, 90° apart.", "Up to 9 eV, the mean ε₂, smoothed by 0.1 eV, has peaks of 2.6 at 3.7 eV, 3.6 at 4.8 eV and 4.5 at 7.2 eV.", "The mean index rises by 0.1710 from 656 to 486 nm, for an Abbe number of 7.3, which doesn't count, since the crystal absorbs at or near those wavelengths.", "Sunlight (AM1.5G) offers 8.2 mA/cm² above the band gap of 2.35 eV, of which a film 500 nm thick on a mirror, with no reflection at its front, absorbs 5.0 by direct transitions. With only the radiative loss of a perfect absorber with that gap, a film's efficiency would be 9.5%. That is as uncertain as the absorption near the edge.", "The shift exceeds the gap that it corrects, so the strength of the absorption near the edge is uncertain. Where that absorption is strong, the index is uncertain too, even at long wavelengths. In a magnet one shift for all transitions is crude, and those within an ion's own shell, which colour many such crystals, are missing. With Np and Pu, spin–orbit coupling could lower the edge by anything from almost nothing to about 1.2 eV, and no value from this spectrum is corrected for that. If p, d or f levels of Np and Pu form a band edge, spin–orbit coupling mixes them, which can brighten a weak or forbidden transition, though not one that parity forbids, and can shrink the spread between polarisations. r²SCAN misplaces the f levels of Np and Pu, so the transitions from or to them are unreliable.", "The remaining notes are on the crystal's structure and ground state.", "The crystal's relaxation began in space group Imma with 18 atoms in the primitive cell, and didn't keep that symmetry.", "The magnetic order is undecided, since the runs disagree on how the lowest states rank."]}, "run_times": {"this_property": ["HSE06 single point with band energies, 2 runs (18 atoms, 3×3×3 k-mesh, bands at 5 k-points, spin-polarised): 13 to 14 min each on 16 vCPUs (Intel Xeon).", "PBEsol+U single point, 2 runs (18 atoms, 2×2×2 k-mesh, spin-polarised): 32 to 51 s each on 4 vCPUs (Intel Xeon).", "PBEsol+U search for the lowest filling of the orbitals (18 atoms, 2×2×2 k-mesh, spin-polarised, light settings): 5.2 min on 4 vCPUs (Intel Xeon).", "r²SCAN single point with independent-particle optics, 2 runs (18 atoms, 5×5×5 k-mesh, spin-polarised): 4.4 min (1 k-point for the optics, 74 empty bands) and 29 min (115 empty bands, k·p interpolation between the k-points) on 16 vCPUs (Intel Xeon).", "Together these used 17 vCPU-hours."]}}